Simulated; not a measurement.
{"formula": "NH4PbI3", "space_group": "Pnma", "property": "relaxed structure and formation energy", "method": {"name": "r²SCAN+rVV10", "program": "dft", "known_error": "On molecular and organic crystals with hydrogen in our tests, none with a Hubbard U, it put 14 formation energies 0.1 eV per atom below their measured enthalpies, and made volumes 5% too small, on average. Its competing phases and elements may have used any of our builds. Put on one zero, their energies agreed within 0.13 meV per atom in nine of ten, but about one magnetic run in fifty ended in another state."}, "notes": ["The values with spin–orbit coupling rest on a further run, with no atom moved. All the others leave it out. In our tests on four compounds of Pb, formation energies lay 0.12 eV per atom below measured enthalpies on average without the coupling, and 0.03 below with it.", "The hull is built from a list of measured and predicted phases of these elements, in the same method. Most of those were relaxed by a learned potential and then loosely by DFT, which in a few left the potential's cell as it was.", "Without spin–orbit coupling, which lowers free atoms of Tl, Pb, Bi and Po, the cohesive energy is too high.", "The formation energy leaves out zero-point energy, which matters with so much hydrogen, and in our tests those of compounds rich in N–H bonds lay 0.06 to 0.19 eV per atom below their measured enthalpies.", "A label such as H1 counts that element's sites, in the structure's order.", "Without spin–orbit coupling, the gap in r²SCAN+rVV10 of a halide of Tl or Pb is typically about 10% too narrow.", "With spin–orbit coupling a gap in r²SCAN+rVV10 is usually too narrow, so it needn't be nearer the real one than the gap without."], "caution": "Some of these results are doubtful; see the notes after them.", "structure": {"cell": {"a": 10.471, "b": 4.721, "c": 16.996}, "sites": [["N", "4c", 0.0602, 0.25, 0.1762], ["H", "4c", 0.0332, 0.25, 0.1181], ["H", "4c", -0.0197, 0.25, 0.2111], ["H", "8d", 0.1146, 0.0742, 0.1891], ["Pb", "4c", 0.3344, 0.25, 0.9395], ["I", "4c", 0.2154, 0.25, 0.7715], ["I", "4c", 0.3453, 0.25, 0.507], ["I", "4c", 0.472, 0.25, 0.1139]], "relaxed_in": "r²SCAN+rVV10", "before_relaxation": {"source": "a measured one from the Crystallography Open Database", "space_group": "Pnma", "cell": {"a": 10.303, "b": 4.741, "c": 17.288}, "sites": [["N", "4c", 0.0868, 0.25, 0.1757], ["H", "4c", 0.037, 0.25, 0.141], ["H", "4c", 0.048, 0.25, 0.215], ["H", "8d", 0.129, 0.115, 0.174], ["Pb", "4c", 0.3318, 0.25, 0.9415], ["I", "4c", 0.1907, 0.25, 0.7859], ["I", "4c", 0.3426, 0.25, 0.513], ["I", "4c", 0.4761, 0.25, 0.1164]]}}, "values": {"formation_energy_eV_per_atom": -0.575, "energy_above_hull_meV_per_atom": 2, "cohesive_energy_eV_per_atom": 2.98, "band_gap_eV": 2.76, "gap_is_direct": false, "least_direct_gap_eV": 2.8, "density_g_per_cm3": 4.79, "volume_Å3_per_atom": 23.34, "magnetic_order": "none", "formation_energy_with_spin_orbit_eV_per_atom": -0.543, "band_gap_with_spin_orbit_eV": 2.09, "least_direct_gap_with_spin_orbit_eV": 2.11, "dimensions_of_bonding": 1, "is_polar": false, "nearest_neighbours_Å": {"N–H": 1.03, "H–I": 2.73, "Pb–I": 3.11}, "neighbours": {"N": "4 H at 1.03 Å", "H1 and H2": "1 N at 1.03 Å, facing 1 I at 2.90 to 2.98 Å (N–H···I 127 to 153°)", "H3": "1 N at 1.03 Å, facing 1 I at 2.73 Å (N–H···I 157°)", "Pb": "6 I at 3.11 to 3.30 Å [PbI₆ octahedron, angles 86 to 95°]", "I1": "2 H at 2.73 Å (bonded to other atoms) and 1 Pb at 3.11 Å", "I2": "1 H at 2.90 Å (bonded to another atom) and 2 Pb at 3.23 Å (Pb–I–Pb 94°)", "I3": "1 H at 2.98 Å (bonded to another atom) and 3 Pb (2 at 3.24 and 1 at 3.30 Å)"}, "lowest_mixture_of_other_formulas": [{"formula": "NH4I", "space_group": "P4/nmm", "share_of_atoms": 0.667, "formation_energy_eV_per_atom": -0.499, "structure_is_from": "the Materials Project"}, {"formula": "PbI2", "space_group": "P6_3mc", "share_of_atoms": 0.333, "formation_energy_eV_per_atom": -0.732, "structure_is_from": "the Materials Project"}], "energy_above_that_mixture_meV_per_atom": 2}, "measured": ["The calculation began from the structure of COD 2216090 (Fan and Wu, Acta Crystallographica E, 2007, doi:10.1107/S1600536807050581).", "Measured: volume 23.46 Å³/atom (293 K, diffraction)."], "notes_on_the_results": {"notes": ["DFT reaches this structure both by itself and after a learned potential has taken the relaxation's first steps. No distortion of lower symmetry was looked for, except any that an order of spins or orbitals brings, so the crystal may be unstable against one.", "Through its 6 I, Pb shares edges with 4 Pb. That count leaves out N.", "The strongest bonds, judged by their lengths, form chains and separate NH₄ groups, and the shortest contact between those is H–I at 2.73 Å. Between atoms other than H it is N–I at 3.68 Å.", "The formation energy is relative to N₂ molecules, H₂ molecules, fcc Pb and solid I₂.", "Learned potentials relaxed some other structures of this formula and put them higher, and DFT didn't calculate them, so one may still be lower. The nearest is in space group Cm, and is estimated to lie about 55 meV per atom higher.", "The relaxed crystal is itself among the listed phases, one from the Materials Project, and the Materials Project or the COD lists a sample in its space group.", "No moments survive from a start with parallel spins.", "The band gap is indirect, from a point near k = (0, 0.17, 0) to the zone-boundary point k = (0.5, 0, 0). The least direct gap lies at a point near k = (0.42, 0, 0). Here k is in the reciprocal axes of the conventional cell.", "Its band edges weren't searched for again with spin–orbit coupling, so its gap with that may be too wide."]}, "run_times": {"relaxation_and_ground_state": ["The learned potential PET-MAD, first guess at the structure, which DFT may not use (36 atoms): 24 s on 4 vCPUs (AMD EPYC).", "r²SCAN+rVV10 single point, 2 runs (36 atoms, 12 k-points, spin-polarised): 14 s each on 16 vCPUs (AMD EPYC).", "r²SCAN+rVV10 single point (36 atoms, 8 k-points): 22 s on 4 vCPUs (AMD EPYC).", "r²SCAN+rVV10 relaxation, 3 runs (36 atoms): from 17 s (48 k-points, 2 steps) to 33 s (8 k-points, 11 steps) on 16 vCPUs (AMD EPYC), summing to 83 s.", "r²SCAN+rVV10 single point with band energies, 3 runs (36 atoms, 12 k-points): from 18 s (bands at 20 k-points) to 24 s (bands at 37 k-points) on 16 vCPUs (AMD EPYC), summing to 62 s.", "r²SCAN+rVV10+SOC single point with band energies (36 atoms, 8 k-points, bands at 14 k-points): 28 s on 16 vCPUs (AMD EPYC).", "Together these used 57 vCPU-minutes."]}}